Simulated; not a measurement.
{"material": "amorphous Ga₂O₃", "defect": "Si in place of Ga", "method": "These results are calculated by density functional theory, in the hybrid HSE06 unless a key names another functional. The film is modelled by 6 periodic cells, with no surface, which were chosen from 8 for a low energy and a wide gap. First the learned potential PET-MAD-S 1.6 quenched them from the melt at about 50 K/ps, with springs to keep hot anions from pairing. r²SCAN then aged each by keeping whichever of over 100 local disturbances lowered it, and r²SCAN+rVV10 relaxed it to zero stress. Plain r²SCAN then relaxed its atoms once more. Each site is a random Ga atom of a cell. The film only relaxes about the defect, and isn't melted or annealed with it, so an impurity that was there during growth may be bonded otherwise. Our plane-wave PAW DFT code relaxed each charge at fixed volume and spin, first in r²SCAN (500 eV) from distorted starts and from the neighbouring charges' structures, and then in HSE06 (450 eV) from the best of those, at the k-point (¼, ¼, ¼), with Γ too for the band edges. Spin–orbit coupling and zero-point motion are left out. Charged cells have Kumagai and Oba's correction, and vertical levels that of Gake et al., both in our own code, with the film's dielectric constants from perturbation theory in r²SCAN, at Γ in one to three of its cells.", "known_error": "In our tests, mostly on vacancies, H and main-group guests in oxides and nitrides, a site's thermodynamic level in HSE06 moved by 0.05 eV in VASP at the same structures (root mean square), by 0.2 in a cell four times as large, and by 0.2 with 60% more starts, which moved a mean of six sites by 0.1. Most hardly moved, and a few by 1 eV or more. Those starts moved HSE06's vertical levels by 0.4 eV, and formation energies in both HSE06 and r²SCAN by 0.2, apart from two sites in Si₃N₄. Where we compared them, HSE06's gaps of such cells lay from about 1.5 eV under measured ones (SiO₂ and AlN) to about 1 over (Nb₂O₅), so whether a level near an edge is in a real film's gap isn't settled.", "check_against_measurements": "In HSE06, eleven vertical levels in amorphous oxides were 0.9 eV from measured absorption, photoemission and detrapping energies (root mean square), which misses our bar of 0.6, though an absorption also has the attraction that these leave out. The error in a change was 1.2 eV, against 2.1 for predicting none. HSE06's thermodynamic levels in two silicate glasses failed against redox potentials in melts: under 80% of pairs were in order, and changes were worse than predicting none. A melt compensates each charge and these cells don't, and the errors follow the defect's charge, by about 1 eV for each unit.", "definitions": "A level is the Fermi level at which two relaxed charges are equal in energy, whatever barrier lies between them. A vertical level keeps the atoms of its first charge, and has no attraction between electron and hole. Each method's edges are its own highest filled and lowest empty levels of the same cell with nothing added. They can be tail states, and they and the film's own traps can lie on the miscoordinated atoms that a fast quench leaves. U is the level at which a charge gains an electron less that at which it loses one. It is given only at sites where every carrier is on or beside the defect, and the spin on the Si changes in both steps with no bond between anions made or broken, so its mean needn't be the difference of the mean levels. A carrier counts as spread if under about half of it lies in a sphere of 15 atoms' volume. So small a cell can't hold a shallow, hydrogen-like state. A state with no unpaired electron is spin-restricted. Each method has its own state of each charge, which is the lowest that it found, except that one with a spread carrier has to be 0.7 eV lower to count, and one with a carrier trapped elsewhere 0.5 eV. Charges that weren't tried can be lower, as the film itself can trap further carriers. A bond is any contact within 0.45 Å of the covalent radii's sum that no third atom bridges at over 80°. Formation energies have the Fermi level at the method's own valence edge, and exchange atoms with Si and α-Ga. They leave out what the glass itself gained, where undoing the defect shows a gain. If the Si held all the change, its formal valence would be the charge plus 3. An atom's spin or share is that in its Voronoi cell.", "charges_tried": ["+1", "0", "−1"], "site": "4 of 6", "place_angstrom": [9.98, 2.07, 9.99], "bonds_of_the_Ga_that_was_there_in_r2scan": "O at 1.89, O at 1.89, O at 1.89, O at 1.92, O at 2.03 Å", "the_host_cells_atoms_by_number_of_bonds_in_r2scan": {"Ga": {"4": 15, "5": 23, "6": 4}, "O": {"3": 53, "4": 10}}, "structure_before_relaxing_made_from_the_r2scan_host": {"lattice_angstrom": [[10.569, -0.073, -0.268], [-0.071, 10.594, 0.08], [-0.266, 0.076, 10.57]], "positions_angstrom": {"Ga1": [5.75, 8.42, 4.75], "Ga2": [0.6, 3.63, 4.98], "Ga3": [1.84, 9.27, 3.07], "Ga4": [3.6, 7.51, 6.93], "Ga5": [6.19, 9.57, 7.2], "Ga6": [1.08, 9.78, 0.24], "Ga7": [9.38, 9.26, 2.07], "Ga8": [5.06, 2.81, 3.34], "Ga9": [3.12, 1.49, 0.92], "Ga10": [7.86, 6.61, 6.37], "Ga11": [5.91, 2.19, 6.37], "Ga12": [7.28, 0.48, 4.23], "Ga13": [10.01, 6.97, 4.43], "Ga14": [1.47, 3.83, 9.96], "Ga15": [7.93, 7.07, 0.19], "Ga16": [7.8, 3.69, 4.24], "Ga17": [5.35, 0.47, 9.79], "Ga18": [3.54, 5.74, 9.87], "Ga19": [9.54, 4.31, 1.7], "Ga20": [6.12, 4.52, 1.06], "Ga21": [9.15, 9.82, 6.56], "Ga22": [0.94, 1.61, 7.55], "Ga23": [0.95, 8.21, 8.66], "Ga24": [3.84, 2.69, 8.31], "Ga25": [8.58, 10.05, 9.67], "Ga26": [7.16, 2.46, 9.34], "Ga27": [0.76, 6.53, 0.89], "Ga28": [4.34, 7.13, 2.34], "Ga29": [9.33, 5.62, 9.03], "Ga30": [4.71, 10.16, 2.38], "Ga31": [2.49, 4.43, 2.23], "Ga32": [7.83, 1.65, 1.48], "Ga33": [2.11, 6.01, 4.49], "Ga34": [7.45, 6.41, 3.06], "Ga35": [10.12, 1.03, 3.78], "Ga36": [4.97, 4.96, 5.73], "Ga37": [6.31, 5.44, 8.51], "Ga38": [8.95, 3.47, 7.28], "Ga39": [2.84, 1.27, 5.24], "Ga40": [1.12, 9.18, 5.79], "Ga41": [4.0, 8.6, 9.93], "O42": [0.43, -0.04, 6.88], "O43": [8.92, 7.64, 2.99], "O44": [-0.41, 0.32, 0.46], "O45": [7.54, 6.81, 8.97], "O46": [5.89, 4.25, 4.35], "O47": [6.12, 6.02, 6.78], "O48": [4.56, 4.07, 2.01], "O49": [2.29, 5.37, 0.38], "O50": [9.59, 3.0, 3.75], "O51": [5.73, 6.98, 3.63], "O52": [3.86, 1.63, 9.93], "O53": [7.19, 0.71, 10.33], "O54": [4.38, 1.34, 2.3], "O55": [2.17, 10.56, 1.52], "O56": [2.04, 2.95, 1.13], "O57": [0.43, 5.53, 5.16], "O58": [4.7, 8.76, 6.19], "O59": [2.31, 4.08, 4.12], "O60": [7.86, 4.58, 2.51], "O61": [4.3, 7.1, 0.54], "O62": [6.68, 6.37, 1.3], "O63": [6.91, 2.1, 3.29], "O64": [10.26, 9.3, 9.02], "O65": [3.53, 6.12, 5.72], "O66": [3.68, 8.76, 2.95], "O67": [2.22, 9.07, 9.74], "O68": [0.75, 8.31, 1.51], "O69": [6.37, 0.44, 5.93], "O70": [5.17, 9.58, 8.74], "O71": [8.52, 0.3, 2.54], "O72": [7.92, 9.82, 7.95], "O73": [8.43, 8.77, 0.51], "O74": [5.74, 1.76, 8.3], "O75": [0.14, 10.06, 3.44], "O76": [9.33, 5.82, 0.39], "O77": [2.75, 1.69, 7.1], "O78": [1.07, 1.89, 9.39], "O79": [8.8, 1.91, 8.52], "O80": [5.22, 4.94, 9.88], "O81": [4.89, 3.67, 7.04], "O82": [0.3, 6.75, 9.53], "O83": [6.77, 2.88, 0.52], "O84": [4.49, 2.01, 4.93], "O85": [3.97, 7.07, 8.64], "O86": [7.25, 8.35, 5.93], "O87": [0.05, 3.09, 6.8], "O88": [1.87, 8.08, 7.09], "O89": [2.86, 4.19, 8.85], "O90": [5.04, 9.78, 0.63], "O91": [2.44, 10.11, 4.85], "O92": [8.91, 0.4, 5.08], "O93": [0.57, 5.19, 2.26], "O94": [6.11, 9.78, 3.55], "O95": [9.38, 2.64, 0.97], "O96": [9.92, 8.24, 5.85], "O97": [7.6, 4.12, 8.68], "O98": [9.11, 5.48, 7.18], "O99": [8.26, 5.86, 4.7], "O100": [1.15, 1.82, 4.69], "O101": [10.25, 3.99, 9.39], "O102": [7.62, 3.04, 6.01], "O103": [1.25, 7.81, 4.33], "O104": [2.91, 6.18, 2.83], "Si105": [9.98, 2.07, 9.99]}}, "gap_in_hse06_ev": 3.67, "gap_in_r2scan_ev": 2.52, "levels": [{"charges": "+1/0", "above_valence_edge_in_hse06_ev": null, "below_conduction_edge_in_hse06_ev": null, "notes_on_hse06": ["Here there is no value, as a carrier is spread over the cell at charge 0."]}, {"charges": "0/−1", "above_valence_edge_in_hse06_ev": null, "below_conduction_edge_in_hse06_ev": null, "notes_on_hse06": ["Here there is no value, as a carrier is spread over the cell at charge 0."]}, {"charges": "+1/−1", "above_valence_edge_in_hse06_ev": 4.62, "below_conduction_edge_in_hse06_ev": -0.95, "notes_on_hse06": ["Here it lies above the conduction edge, so charge −1 is at best metastable."]}], "vertical_levels": [{"from_charge": "−1", "to_charge": "0", "above_valence_edge_in_hse06_ev": 2.05, "below_conduction_edge_in_hse06_ev": 1.62}], "states_in_hse06": [{"charge": "+1", "unpaired_electrons": 0, "lowest_of_the_charges_tried_at_fermi_levels": "throughout the gap", "formation_energy_in_r2scan_ev": -4.18, "correction_included_in_hse06_ev": 0.11, "bonds_of_the_added_Si": "O at 1.68, O at 1.71, O at 1.72, O at 1.75, O at 1.82 Å", "unpaired_electrons_tried_in_either_method": [0], "starts": {"HSE06": 1, "r²SCAN": 6}, "largest_force_ev_per_angstrom": 0.052, "relaxed_positions_of_atoms_that_moved_over_0.15_angstrom": {"O44": [-0.39, 0.57, 0.2], "O78": [0.9, 1.98, 9.37], "O95": [9.44, 2.64, 0.76], "Si105": [9.95, 2.17, 9.85]}}, {"charge": "0", "unpaired_electrons": 1, "carriers": "some spread over the cell", "bonds_of_the_added_Si": "O at 1.68, O at 1.72, O at 1.72, O at 1.75, O at 1.81 Å", "atoms_with_most_spin": [{"atom": "Ga10", "spin": 0.03, "from_the_added_atom_angstrom": 6.0, "bonds": "O at 1.87, O at 1.88, O at 1.88, O at 1.91 Å"}], "unpaired_electrons_tried_in_either_method": [1], "starts": {"HSE06": 3, "r²SCAN": 9}, "largest_force_ev_per_angstrom": 0.016, "relaxed_positions_of_atoms_that_moved_over_0.15_angstrom": {"O44": [-0.39, 0.57, 0.2], "O78": [0.9, 1.97, 9.37], "O95": [9.43, 2.63, 0.76], "Si105": [9.95, 2.17, 9.86]}}, {"charge": "−1", "unpaired_electrons": 0, "carriers": "on or beside the defect", "correction_included_in_hse06_ev": 0.18, "bonds_of_the_added_Si": "O at 1.69, O at 1.72, O at 1.82, O at 1.86, Ga at 2.33 Å", "other_minima": [{"uncorrected_energy_over_this_in_hse06_ev": -0.66, "unpaired_electrons": 0, "carriers": "some spread over the cell"}], "unpaired_electrons_tried_in_either_method": [0, 2], "starts": {"HSE06": 2, "r²SCAN": 18}, "largest_force_ev_per_angstrom": 0.017, "relaxed_positions_of_atoms_that_moved_over_0.15_angstrom": {"Ga1": [5.5, 8.5, 4.6], "Ga6": [1.32, 9.94, 0.29], "Ga9": [3.38, 1.61, 0.87], "Ga10": [7.6, 6.7, 6.22], "Ga11": [6.25, 2.24, 6.66], "Ga14": [1.05, 3.91, 10.06], "Ga15": [8.07, 7.2, 0.18], "Ga17": [5.5, 0.42, 9.75], "Ga19": [9.59, 4.12, 1.98], "Ga22": [0.83, 1.49, 7.62], "Ga23": [1.03, 8.5, 8.66], "Ga24": [3.58, 2.66, 8.27], "Ga25": [8.69, 10.29, 9.64], "Ga26": [7.45, 2.47, 9.49], "Ga29": [9.44, 6.06, 8.87], "Ga30": [4.63, 10.14, 2.23], "Ga31": [2.36, 4.42, 2.35], "Ga36": [4.87, 4.81, 5.84], "Ga38": [9.14, 3.91, 7.25], "Ga39": [2.71, 1.29, 5.12], "O44": [-0.02, 0.47, 0.81], "O46": [5.84, 4.17, 4.47], "O47": [6.02, 5.93, 6.85], "O48": [4.74, 4.21, 2.02], "O49": [2.13, 5.33, 0.43], "O50": [9.53, 3.19, 3.72], "O52": [3.98, 1.6, 9.78], "O53": [7.25, 0.67, 10.51], "O54": [4.88, 1.37, 1.94], "O55": [2.6, 10.54, 1.61], "O56": [2.28, 2.82, 1.54], "O59": [2.2, 4.08, 4.27], "O62": [6.75, 6.49, 1.21], "O64": [10.34, 9.5, 9.17], "O65": [3.47, 6.02, 5.84], "O66": [3.8, 8.67, 3.06], "O67": [2.35, 9.25, 9.71], "O68": [0.95, 8.38, 1.54], "O69": [6.26, 0.55, 5.91], "O73": [8.63, 8.89, 0.46], "O74": [6.24, 1.61, 8.39], "O75": [0.18, 9.94, 3.52], "O76": [9.48, 5.99, 0.27], "O77": [2.59, 1.7, 7.01], "O78": [1.09, 1.4, 9.46], "O79": [9.14, 1.67, 9.11], "O81": [4.84, 3.42, 7.08], "O82": [0.45, 7.02, 9.52], "O83": [6.94, 2.97, 0.51], "O84": [4.26, 1.96, 4.59], "O86": [7.11, 8.44, 5.83], "O87": [-0.02, 2.95, 6.78], "O89": [2.68, 4.08, 9.03], "O90": [5.16, 9.64, 0.56], "O97": [7.65, 4.04, 8.56], "O98": [8.95, 5.85, 7.07], "O100": [1.01, 1.8, 4.57], "O101": [10.28, 4.44, 8.64], "O102": [7.77, 3.17, 6.06], "O104": [2.92, 6.09, 2.95], "Si105": [10.36, 1.95, 10.29]}}]}